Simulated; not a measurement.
{"formula": "Ni3ZnB2", "space_group": "C2/m", "property": "relaxed structure and formation energy", "method": {"name": "r²SCAN", "program": "dft", "known_error": "On alloys and other crystals with few anions or none in our tests, it missed measured formation enthalpies by 0.05 eV per atom and volumes by 1.5% on average."}, "notes": ["A learned potential took the relaxation's first steps, and DFT finished it. No distortion of lower symmetry was looked for, except any that an order of spins or orbitals brings, so the crystal may be unstable against one.", "The hull is built from a list of measured and predicted phases of these elements, in the same method. Most of those were relaxed by a learned potential and then loosely by DFT, which in a few left the potential's cell as it was.", "In our tests the cohesive energies of 22 transition metals missed by 0.4 eV per atom on average, and a compound carries its elements' errors in proportion.", "The states at the Fermi level are averaged over about 0.1 eV.", "A label such as Ni1 counts that element's sites, in the structure's order."], "caution": "Some of these results are doubtful; see the notes after them.", "structure": {"cell": {"a": 9.425, "b": 2.854, "c": 8.359, "beta": 101.36}, "sites": [["Ni", "4i", 0.0054, 0, 0.2106], ["Ni", "4i", 0.1383, 0, 0.502], ["Ni", "4i", 0.282, 0, 0.2482], ["Zn", "4i", 0.3617, 0, 0.9753], ["B", "4i", 0.3434, 0, 0.6852], ["B", "4i", 0.4847, 0, 0.3872]], "relaxed_in": "r²SCAN", "before_relaxation": {"source": "a measured one from the Crystallography Open Database", "space_group": "C2/m", "cell": {"a": 9.51, "b": 2.892, "c": 8.437, "beta": 101.1}, "sites": [["Ni", "4i", 0.0032, 0, 0.2103], ["Ni", "4i", 0.1389, 0, 0.503], ["Ni", "4i", 0.2812, 0, 0.2487], ["Zn", "4i", 0.3616, 0, 0.9747], ["B", "4i", 0.345, 0, 0.6849], ["B", "4i", 0.4855, 0, 0.3881]]}}, "values": {"formation_energy_eV_per_atom": -0.29, "energy_above_hull_meV_per_atom": 0, "cohesive_energy_eV_per_atom": 4.93, "band_gap_eV": 0.0, "states_at_fermi_level_per_eV_per_atom": 0.31, "unenhanced_sommerfeld_coefficient_mJ_per_K2_per_mol_of_atoms": 0.74, "density_g_per_cm3": 7.93, "volume_Å3_per_atom": 9.18, "magnetic_order": "none", "dimensions_of_bonding": 3, "is_polar": false, "nearest_neighbours_Å": {"B–B": 1.84, "Ni–B": 2.0, "Zn–B": 2.4}, "neighbours": {"Ni1": "4 B (2 at 2.08 and 2 at 2.09 Å), 4 Ni (1 at 2.51, 1 at 2.56 and 2 at 2.61 Å) and 4 Zn (2 at 2.59 and 2 at 2.60 Å)", "Ni2": "7 B at 2.12 to 2.22 Å and 7 Ni at 2.51 to 2.73 Å", "Ni3": "3 B (2 at 2.00 and 1 at 2.03 Å), 6 Ni at 2.52 to 2.73 Å and 3 Zn (2 at 2.52 and 1 at 2.54 Å)", "Zn": "1 B at 2.40 Å, 7 Ni at 2.52 to 2.60 Å and 5 Zn (1 at 2.56, 2 at 2.64 and 2 at 2.85 Å)", "B1": "1 B at 1.84 Å, 7 Ni at 2.00 to 2.22 Å and 1 Zn at 2.40 Å", "B2": "2 B at 1.84 and 1.85 Å and 7 Ni at 2.03 to 2.16 Å"}, "lowest_mixture_of_other_formulas": [{"formula": "Ni5ZnB4", "space_group": "C2/m", "share_of_atoms": 0.556, "formation_energy_eV_per_atom": -0.27, "structure_is_from": "our own calculations"}, {"formula": "Ni2ZnB", "space_group": "C2/m", "share_of_atoms": 0.444, "formation_energy_eV_per_atom": -0.285, "structure_is_from": "OQMD"}], "energy_above_that_mixture_meV_per_atom": -14}, "measured": ["Measured at an unlisted temperature: a = 9.510 Å, b = 2.892 Å, c = 8.437 Å and β = 101.10° (Malik et al., Inorganic Chemistry, 2011; COD 4325891). The relaxed volume is 3.2% smaller. In the measured cell, the relaxed fractional coordinates put every atom within 0.03 Å of its measured place.", "Measured: volume 9.49 Å³/atom (293 K, diffraction)."], "notes_on_the_results": {"notes": ["The formation energy is relative to ferromagnetic fcc Ni, hcp Zn and α-rhombohedral B.", "Learned potentials relaxed some other structures of this formula and put them higher, and DFT didn't calculate them, so one may still be lower. The nearest is in space group P6_422, and is estimated to lie about 55 meV per atom higher.", "The relaxed crystal is itself among the listed phases, one from the Materials Project, and the Materials Project or the COD lists a sample in its space group.", "No lower state came from starting with parallel spins."]}, "run_times": {"relaxation_and_ground_state": ["r²SCAN single point, 5 runs (12 atoms): from 22 s (80 k-points, spin-polarised) to 3.5 min (320 k-points, spin-polarised, light settings) on 4 vCPUs, summing to 5.8 min.", "r²SCAN relaxation (12 atoms, 400 k-points, 8 steps): 83 s on 16 vCPUs (Intel Xeon).", "r²SCAN single point with band energies (12 atoms, 432 k-points, bands at 514 k-points): 18 s on 16 vCPUs (AMD EPYC).", "Together these used 50 vCPU-minutes."]}}